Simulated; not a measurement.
{"formula": "Y4BiSe2", "space_group": "Cmcm", "property": "optical response and colour of a metal", "method": {"name": "r²SCAN+rVV10", "program": "dft", "known_error": "In our tests on 21 metals, its reflectance near 633 nm missed the measured one by 4 percentage points in the median, but by 19 to 28 in copper, TiN and AuAl₂, and in an earlier test by 38 in VN."}, "notes": ["The spectrum is that of independent particles, without local fields or spin–orbit coupling. The free electrons' damping isn't calculated, but taken as 0.1 eV. The transitions between bands are smeared by 0.1 eV, and their lifetimes, which would smooth peaks and dips, are left out.", "A reflectance is a flat surface's at normal incidence, and the colour is that of its mirror reflection in daylight. They and ε are means over polarisations. The film is free-standing and has that mean ε, and the sunlight is AM1.5G. The sphere is far smaller than the wavelength, and a value for a range is a mean over photon energy. The dip is the lowest clear local minimum from 390 to 750 nm, and its place is only rough.", "The lowest plasmon is taken as the first energy at which ε₁ rises through zero with an ε₂ under 2, or under 5 if that zero is sharp. The strongest peak of energy loss can lie far higher. Over 8 eV ε₁ often grazes zero, so the plasmon can be many eV wide, and another zero could have counted. Its energy hasn't been tested against measurement."], "values": {"unscreened_plasma_energy_of_free_electrons_eV": 2.09, "least_unscreened_plasma_energy_over_polarisations_eV": 1.8, "polarisation_of_plasmon_and_onset": "along a", "lowest_plasmon_eV": 14.93, "interband_onset_eV": null, "reflectance_percent": {"450 nm": 29, "550 nm": 40, "633 nm": 44, "650 nm": 45}, "permittivity_at_633_nm": {"ε1": -0.03, "ε2": 11}, "dip_in_reflectance": {"wavelength_nm": 450, "reflectance_percent": 29}, "interband_ε2": {"0.5 eV": 62, "0.75 eV": 41, "1 eV": 25, "1.25 eV": 17, "1.5 eV": 14, "2 eV": 11, "3 eV": 8.0, "5 eV": 6.9}, "plasmonic_quality_−ε1/ε2_at_633_nm": 0.0, "colour_CIELAB": {"L*": 70, "a*": -1, "b*": 12, "C*": 12}, "sunlight_absorbed_by_an_opaque_piece_percent": 52, "daylight_through_a_10_nm_film_percent": 42, "width_of_hyperbolic_range_eV": 0.0, "absorption_of_a_small_sphere_in_water_um2_per_um3": {"400 to 700 nm": 22, "700 to 1350 nm": 8.7}, "mean_interband_ε2_from_800_to_2500_nm": 29}, "structure": {"cell": {"a": 4.153, "b": 13.24, "c": 13.691}, "sites": [["Y", "4a", 0, 0, 0], ["Y", "4c", 0, 0.433, 0.25], ["Y", "8f", 0, 0.2672, 0.6195], ["Bi", "4c", 0, 0.1073, 0.25], ["Se", "8f", 0, 0.366, 0.0592]], "relaxed_in": "r²SCAN+rVV10", "starting_structure": "a calculated one from the Alexandria database"}, "ground_state": {"method": "r²SCAN+rVV10", "program": "dft", "energy_above_hull_meV_per_atom": 21, "magnetic_order": "none"}, "notes_on_the_results": {"notes": ["The free electrons' plasma energy is 2.09 eV (2.4 along a, 2.0 along b and 1.8 along c). The plasmon is given for light polarised along a, where the crystal conducts best. That polarisation's ε₁ first rises through zero at 0.30 eV, but with an ε₂ of 80 that is too damped to count as a plasmon. The lowest zero that is sharp, or has little loss, is the plasmon at 14.93 eV.", "Up to 8 eV, the mean ε₂ of the transitions between bands has a local peak of 8.4 at 3.8 eV. For light polarised along a, the ε₂ of the transitions between bands is already over 1 at 0.3 eV, the lowest energy that is looked at, so no onset is given. A clear window, in which it stays under 1 just above the plasmon, is looked for only where the plasmon lies under 5 eV.", "At 633 nm, by axis, ε is −0.43 + 9.5i along a, −1.4 + 11i along b and 1.7 + 13i along c. Depending on the polarisation, it reflects 42% along a, 46% along b and 45% along c, a contrast of 4 points.", "Between 0.5 and 5 eV, a small sphere of it in water absorbs with its most prominent peak at 2.60 eV, where its cross-section for each volume is 28 μm² per μm³ and ε is 1.0 + 6.5i for the polarisation that absorbs most. By 5 eV that cross-section has risen further, to 57. The sphere's plasmon needs ε₁ near −3.5 and a small ε₂.", "From 0.48 eV to 2.45 eV, ε₁ is negative for one polarisation and positive for another, and that is the widest of several such stretches. But to count as hyperbolic it has to be larger in size than ε₂ in both, and no such range is 0.05 eV wide. Within that stretch it comes nearest at 1.36 eV, where ε is −5.0 + 13i along a, −5.5 + 13i along b and 5.1 + 19i along c."]}, "run_times": {"this_property": ["r²SCAN+rVV10 single point with independent-particle optics (14 atoms, 192 k-points, 235 bands, k·p interpolation between the k-points): 86 s on 16 vCPUs (AMD EPYC)."]}}